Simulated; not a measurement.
{"material": "amorphous Hf₃₈Si₃₂Y₃₀ oxynitride with 24% N", "family": "amorphous high-κ oxides", "design": {"base": "Y", "second": "Hf", "second_percent": 38, "third": "Si", "third_percent": 32, "fourth": null, "fourth_percent": 0, "nitrogen": 24}, "nominal_atomic_percent": {"Hf": 14.33, "N": 14.95, "O": 47.34, "Si": 12.07, "Y": 11.31}, "method": "One cell of this glass, which learned potentials quenched from the melt and DFT then relaxed. One cell's values scatter about the glass's. Springs kept the hot anions from pairing. So fast a quench leaves more disorder than a real glass has, and the composition may really crystallise or unmix. VASP then calculated the cells in r²SCAN+rVV10 at one k-point, without spin. A cell counts as relaxed if no force is over 0.15 eV/Å. A learned potential proposes how the ions follow a strain or a field, and directions in which it slides are pinned. That can leave one cell's modulus a fifth too high. The moduli are Voigt's averages, an upper bound. Neighbours are counted within 1.32 times the cation's usual distance to its three nearest anions, and their means are over the cations. The mean bond length averages each kind of bond's median. The formation energy is from the elements' crystals and molecules, whose runs had their own cutoff and k-meshes, with no correction. The electrons' responses are plain r²SCAN's. The spectrum is of independent electrons on a finer mesh, with the empty bands raised by HSE06's shift. Tauc's line is fitted where α is 30,000 to 200,000 per cm, and no gap is given where it ends well below the cells' lowest transitions. The index is at 633 nm, from ε∞ in a finite field, with that spectrum's dispersion.", "check_against_measurements": {"summary": "Against measurements on dense films and bulk glasses of oxides and oxynitrides, this method's mean error, and its root-mean-square error in a change, were: density 1% low and 5% (45 cases); Young's modulus 18% low and 21% (29 cases); index 1% high and 3% (34 cases); dielectric constant κ 3% low and 37% (76 cases); Tauc gap 13% low and 23% (31 cases, and 1 with no value). Over amorphous materials of all sorts, they were 1% high and 2% for 50 bond lengths, and 1% high and 13% for 53 coordination numbers. No formation energy or thermal conductivity was compared.", "properties": {"density": {"bar": "met", "least_change_taken_as_resolved": "12%"}, "Young's modulus": {"bar": "missed, with an error in a change of 21% (23% among films), against a bar of 11% and 64% for predicting no change", "least_change_taken_as_resolved": "26%"}, "refractive index": {"bar": "missed, with an error in a change of 4.1% among films, against a bar of 3.5% and 19% for predicting no change", "least_change_taken_as_resolved": "7%"}, "dielectric constant κ": {"bar": "missed, with an error in a change of 37% (45% among films), against a bar of 15% and 90% for predicting no change", "least_change_taken_as_resolved": "57%"}, "Tauc gap": {"bar": "missed, with an error in a change of 23%, against a bar of 9% and 39% for predicting no change", "least_change_taken_as_resolved": "26%"}, "mean bond length": {"bar": "missed, with an error in a change of 2.7% among films, against a bar of 2% and 22% for predicting no change", "least_change_taken_as_resolved": "4%"}, "mean coordination number": {"bar": "missed, with an error in a change of 13% (15% among films), against a bar of 10% and 69% for predicting no change", "least_change_taken_as_resolved": "17%"}}}, "atoms_in_the_cell": {"Hf": 14, "N": 15, "O": 46, "Si": 12, "Y": 11}, "density_g_per_cm3": 6.241, "youngs_modulus_gpa": 135.96, "mean_coordination": 5.486, "mean_bond_length_angstrom": 2.093, "formation_energy_ev_per_atom": -3.033, "static_dielectric_constant": 14.294, "refractive_index": 2.037, "tauc_gap_ev": 4.213, "bulk_modulus_gpa": 111.952, "shear_modulus_gpa": 52.389, "electronic_dielectric_constant": 4.006, "hse06_gap_between_levels_at_gamma_ev": 4.046, "failures": [], "structure_from_the_learned_potential": {"cubic_cell_side_angstrom": 10.842, "positions_angstrom": {"Hf": [[0.303, 4.274, 7.803], [8.122, 9.372, 7.07], [6.472, 1.505, 5.678], [9.234, 6.449, 5.298], [2.993, 1.925, 7.194], [3.022, 10.179, 4.546], [4.435, 10.514, 0.336], [0.893, 2.501, 4.084], [4.049, 2.409, 2.817], [5.627, 1.476, 8.801], [5.324, 4.428, 7.679], [6.792, 0.377, 2.714], [9.613, 6.474, 1.907], [2.844, 2.579, 10.218]], "N": [[9.599, 10.307, 10.324], [7.164, 5.628, 5.764], [4.997, 2.442, 6.865], [3.558, 0.966, 8.996], [5.895, 9.573, 1.691], [1.24, 3.591, 0.424], [2.308, 1.186, 3.323], [1.25, 9.255, 4.779], [4.529, 3.485, 9.339], [9.297, 4.461, 0.884], [8.73, 8.412, 5.456], [9.57, 4.894, 6.665], [7.612, 2.375, 2.179], [7.171, 2.251, 10.102], [5.274, 1.51, 1.289]], "O": [[7.824, 7.43, 1.917], [0.374, 10.66, 1.834], [8.741, 10.506, 2.166], [10.225, 2.376, 7.298], [4.678, 3.802, 3.956], [1.945, 4.087, 3.155], [0.458, 6.472, 5.095], [9.754, 1.733, 0.713], [1.394, 7.931, 8.54], [5.262, 1.07, 3.996], [3.461, 0.106, 6.298], [10.152, 2.903, 3.044], [9.879, 3.509, 9.428], [8.875, 5.564, 3.534], [9.042, 8.339, 8.482], [2.973, 6.047, 1.218], [1.838, 3.051, 8.518], [7.652, 3.067, 5.335], [6.364, 4.234, 0.859], [1.779, 3.18, 5.776], [2.433, 6.994, 3.698], [0.319, 5.502, 9.589], [7.054, 0.653, 7.456], [1.257, 0.584, 7.371], [3.52, 3.632, 1.225], [1.813, 5.65, 7.184], [10.003, 7.665, 0.12], [10.723, 0.981, 5.062], [3.643, 7.938, 7.353], [4.441, 8.861, 4.441], [5.491, 7.259, 0.59], [6.082, 5.842, 9.071], [7.489, 8.472, 10.439], [6.315, 8.589, 7.315], [2.931, 9.745, 2.196], [4.338, 5.567, 6.4], [0.66, 5.814, 1.508], [3.385, 9.023, 10.226], [5.7, 10.409, 9.676], [7.61, 0.127, 4.589], [7.329, 3.754, 7.816], [10.603, 7.897, 3.08], [2.565, 0.845, 0.621], [9.585, 10.798, 7.247], [3.263, 6.334, 9.343], [5.448, 6.474, 3.606]], "Si": [[2.532, 6.875, 7.979], [9.106, 8.707, 10.048], [6.554, 2.566, 0.819], [6.747, 8.239, 1.053], [1.036, 7.698, 4.173], [9.181, 2.934, 1.764], [10.696, 4.312, 10.669], [1.944, 0.189, 1.962], [9.799, 0.109, 1.0], [8.006, 4.307, 6.414], [1.987, 4.671, 1.57], [10.698, 0.968, 6.693]], "Y": [[7.768, 4.536, 9.878], [4.619, 5.249, 10.821], [9.044, 1.41, 9.107], [9.793, 9.875, 4.122], [6.696, 4.758, 3.652], [5.534, 7.336, 5.663], [2.686, 5.198, 5.036], [5.339, 8.044, 9.152], [1.465, 7.213, 10.649], [2.552, 9.821, 8.151], [4.166, 7.734, 2.511]]}}, "structure_relaxed_by_dft": {"cubic_cell_side_angstrom": 10.819, "positions_angstrom": {"Hf": [[0.312, 4.261, 7.793], [8.098, 9.352, 7.053], [6.424, 1.481, 5.648], [9.215, 6.442, 5.295], [2.978, 1.914, 7.196], [3.051, 10.171, 4.54], [4.366, 10.505, 0.31], [0.883, 2.513, 4.098], [4.019, 2.403, 2.804], [5.636, 1.445, 8.785], [5.324, 4.41, 7.66], [6.753, 0.362, 2.694], [9.599, 6.486, 1.914], [2.843, 2.589, 10.21]], "N": [[9.601, 10.284, 10.283], [7.168, 5.602, 5.748], [4.987, 2.427, 6.861], [3.553, 0.947, 9.023], [5.854, 9.563, 1.665], [1.248, 3.609, 0.429], [2.284, 1.188, 3.348], [1.271, 9.261, 4.778], [4.535, 3.484, 9.331], [9.273, 4.456, 0.887], [8.693, 8.408, 5.424], [9.571, 4.857, 6.635], [7.579, 2.382, 2.189], [7.164, 2.239, 10.084], [5.241, 1.512, 1.262]], "O": [[7.813, 7.449, 1.93], [0.349, 10.629, 1.861], [8.684, 10.486, 2.129], [10.213, 2.374, 7.281], [4.685, 3.763, 3.964], [1.955, 4.074, 3.161], [0.465, 6.477, 5.122], [9.72, 1.731, 0.702], [1.381, 7.904, 8.509], [5.197, 1.031, 3.973], [3.478, 0.106, 6.306], [10.137, 2.888, 3.026], [9.865, 3.511, 9.408], [8.869, 5.557, 3.526], [9.038, 8.302, 8.447], [2.973, 6.052, 1.228], [1.808, 3.012, 8.529], [7.617, 3.036, 5.315], [6.358, 4.233, 0.856], [1.791, 3.17, 5.79], [2.434, 6.985, 3.703], [0.315, 5.507, 9.575], [7.023, 0.623, 7.414], [1.256, 0.575, 7.344], [3.513, 3.646, 1.227], [1.832, 5.614, 7.174], [9.994, 7.656, 0.127], [10.688, 0.985, 5.044], [3.633, 7.922, 7.325], [4.462, 8.848, 4.419], [5.491, 7.251, 0.578], [6.086, 5.837, 9.034], [7.49, 8.458, 10.409], [6.299, 8.56, 7.298], [2.928, 9.739, 2.195], [4.35, 5.563, 6.387], [0.661, 5.81, 1.52], [3.323, 8.99, 10.233], [5.671, 10.35, 9.645], [7.576, 0.111, 4.555], [7.33, 3.722, 7.8], [10.585, 7.887, 3.1], [2.524, 0.872, 0.649], [9.556, 10.774, 7.231], [3.268, 6.331, 9.327], [5.426, 6.427, 3.574]], "Si": [[2.532, 6.854, 7.958], [9.103, 8.682, 10.012], [6.534, 2.564, 0.818], [6.737, 8.241, 1.045], [1.046, 7.698, 4.192], [9.148, 2.932, 1.76], [10.674, 4.318, 10.655], [1.923, 0.196, 1.99], [9.772, 0.106, 0.99], [8.007, 4.27, 6.391], [1.99, 4.676, 1.575], [10.67, 0.962, 6.673]], "Y": [[7.759, 4.539, 9.843], [4.621, 5.251, 10.803], [9.043, 1.422, 9.09], [9.759, 9.867, 4.099], [6.702, 4.724, 3.619], [5.556, 7.315, 5.628], [2.7, 5.197, 5.032], [5.324, 8.025, 9.125], [1.48, 7.219, 10.626], [2.533, 9.787, 8.127], [4.164, 7.726, 2.495]]}}, "run_times": ["melt and quench on the learned potential PET-MAD-S 1.6 (with VASP's single points, to correct its pressure), 6 runs (98 to 101 atoms): 4,198 to 5,145 s each on 4 vCPUs (Intel Xeon).", "r²SCAN+rVV10 relaxation in VASP, 6 runs (98 to 101 atoms): 398 to 972 s each on 16 vCPUs (AMD EPYC, Intel Xeon).", "r²SCAN response to a field in VASP, 4 runs (98 to 101 atoms): 1,410 to 1,757 s each on 16 vCPUs (AMD EPYC).", "r²SCAN+rVV10 force constants in VASP, 4 runs (98 to 101 atoms): 646 to 1,360 s each on 16 vCPUs (AMD EPYC).", "r²SCAN+rVV10 elastic constants in VASP, 6 runs (98 to 101 atoms): 787 to 1,191 s each on 16 vCPUs (AMD EPYC, Intel Xeon).", "HSE06 levels in VASP, 4 runs (98 to 101 atoms): 176 to 293 s each on 16 vCPUs (AMD EPYC, Intel Xeon).", "r²SCAN optical spectrum in VASP, 4 runs (98 to 101 atoms): 579 to 806 s each on 16 vCPUs (AMD EPYC)."]}